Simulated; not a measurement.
{"formula": "GeS", "space_group": "P2_1/m", "property": "Seebeck coefficient against doping and temperature", "of": {"carriers": "holes"}, "method": {"name": "Boltzmann equation at a constant relaxation time, on HSE06's bands with spin–orbit coupling, as our own script fitted them to its levels and r²SCAN's", "program": "The DFT code and BoltzTraP2 26.3.1", "known_error": "In our tests on 16 doped crystals with gaps under 1 eV in r²SCAN, it missed 66 measured coefficients by 20 μV/K in the median, and nine in ten by under 70."}, "notes": ["BoltzTraP2 interpolated the bands from 618 k-points that symmetry leaves distinct, and misses further points near the edges by about 1 meV.", "The undoped values hang on the gap, and the coefficient above all on the assumption that electrons and holes have the same relaxation time. At 300 K they hold only for a perfect crystal, since a real one's defects can outnumber so few carriers.", "Each mass is that of one parabolic band with as many holes and the same conductivity or Seebeck coefficient. Those are of the holes alone, and count the undoped crystal's own among them.", "The values without an axis are for grains of all orientations side by side. In so low a symmetry the axes are the conductivity's principal ones, which are found anew at each doping and temperature.", "While one sign of carrier conducts, the coefficient depends on how the relaxation time changes with energy, and not on its length. The second set of values has scattering in proportion to the density of states, which in doped crystals missed measurements by more, nearly always falling short, and sometimes had the wrong sign.", "Doping only moves the Fermi level in the static crystal's bands, which is crude at 10²¹ per cm³. Phonon drag and polarons are left out, and whether the crystal can be so doped or so heated isn't calculated."], "caution": "The crystal's structure or ground state is in some doubt; see the notes after the results.", "values": {"net_doping_per_cm3": [1e+18, 1e+19, 1e+20, 1e+21], "seebeck_coefficient_microvolt_per_K": {"300 K": [374, 188, 63, 52], "600 K": [439, 283, 126, 92], "900 K": [107, 333, 192, 122]}, "seebeck_coefficient_with_scattering_by_density_of_states_microvolt_per_K": {"300 K": [315, 135, 23, -31], "600 K": [346, 213, 55, -21], "900 K": [-65, 221, 93, -3]}, "seebeck_coefficient_by_axis_microvolt_per_K": {"best conducting": {"300 K": [369, 193, 69, 61], "600 K": [445, 293, 137, 106], "900 K": [104, 350, 213, 138]}, "second": {"300 K": [378, 183, 57, 40], "600 K": [431, 272, 112, 72], "900 K": [85, 314, 169, 98]}, "third": {"300 K": [374, 187, 62, 34], "600 K": [441, 280, 121, 60], "900 K": [197, 326, 177, 80]}}, "conductivity_over_relaxation_time_1e18_per_ohm_m_s": {"300 K": [0.12, 1.2, 9.7, 54], "600 K": [0.11, 1.0, 8.9, 54], "900 K": [0.32, 0.93, 7.9, 52]}, "conductivity_over_relaxation_time_by_axis_1e18_per_ohm_m_s": {"best conducting": {"300 K": [0.16, 1.6, 14, 98], "600 K": [0.15, 1.4, 13, 99], "900 K": [0.47, 1.4, 12, 98]}, "second": {"300 K": [0.16, 1.5, 12, 46], "600 K": [0.14, 1.3, 10, 45], "900 K": [0.37, 1.1, 8.6, 43]}, "third": {"300 K": [0.048, 0.47, 3.7, 18], "600 K": [0.044, 0.41, 3.4, 17], "900 K": [0.11, 0.35, 2.9, 15]}}, "undoped_seebeck_coefficient_microvolt_per_K": {"300 K": -13, "600 K": -14, "900 K": -17}, "undoped_seebeck_coefficient_with_scattering_by_density_of_states_microvolt_per_K": {"300 K": -254, "600 K": -173, "900 K": -154}, "undoped_seebeck_coefficient_by_axis_microvolt_per_K": {"best conducting": {"300 K": -71, "600 K": -40, "900 K": -25}, "second": {"300 K": -27, "600 K": -29, "900 K": -41}, "third": {"300 K": 285, "600 K": 158, "900 K": 108}}, "undoped_conductivity_over_relaxation_time_1e18_per_ohm_m_s": {"300 K": 0.00015, "600 K": 0.038, "900 K": 0.31}, "undoped_conductivity_over_relaxation_time_by_axis_1e18_per_ohm_m_s": {"best conducting": {"300 K": 0.00021, "600 K": 0.054, "900 K": 0.47}, "second": {"300 K": 0.00019, "600 K": 0.047, "900 K": 0.37}, "third": {"300 K": 5e-05, "600 K": 0.012, "900 K": 0.098}}, "undoped_carriers_of_each_sign_per_cm3": {"300 K": 590000000000000.0, "600 K": 1.7e+17, "900 K": 1.5e+18}, "fermi_level_below_the_valence_band_top_eV": {"300 K": [-0.05, 0.03, 0.17, 0.46], "600 K": [-0.15, -0.03, 0.14, 0.44], "900 K": [-0.24, -0.11, 0.1, 0.4]}, "conductivity_mass_in_electron_masses": {"300 K": [0.23, 0.24, 0.29, 0.52], "600 K": [0.26, 0.27, 0.32, 0.52], "900 K": [0.31, 0.32, 0.36, 0.54]}, "seebeck_mass_in_electron_masses": {"300 K": [0.39, 0.4, 0.47, 1.8], "600 K": [0.44, 0.44, 0.52, 1.6], "900 K": [0.54, 0.55, 0.65, 1.5]}, "highest_power_factor_over_relaxation_time_1e10_W_per_m_K2_s": {"300 K": 15, "600 K": 45, "900 K": 77}, "doping_at_that_power_factor_per_cm3": {"300 K": 1e+21, "600 K": 1e+21, "900 K": 1e+21}, "seebeck_coefficient_at_that_power_factor_microvolt_per_K": {"300 K": 52, "600 K": 92, "900 K": 122}, "with_a_coefficient_of_at_least_100_microvolt_per_K": {"highest_power_factor_over_relaxation_time_1e10_W_per_m_K2_s": {"300 K": 4.5, "600 K": 15}, "doping_at_that_power_factor_per_cm3": {"300 K": 2e+19, "600 K": 2e+20}, "seebeck_coefficient_at_that_power_factor_microvolt_per_K": {"300 K": 128, "600 K": 101}}, "gap_of_these_bands_eV": 0.47}, "structure": {"cell": {"a": 4.495, "b": 3.636, "c": 5.639, "beta": 110.66}, "sites": [["Ge", "2e", 0.2421, 0.25, 0.389], ["S", "2e", 0.1326, 0.25, 0.7771]], "relaxed_in": "r²SCAN+rVV10", "starting_structure": "a calculated one from the Alexandria database"}, "ground_state": {"method": "r²SCAN+rVV10", "program": "dft", "energy_above_hull_meV_per_atom": 50, "magnetic_order": "none"}, "notes_on_the_results": {"notes": ["The bands are r²SCAN's, corrected by a fit to HSE06's own levels at 76 k-points. Near the edges the fit misses a point that is left out of it by about 3 meV, on average.", "The bands have a gap of 0.47 eV, against a gap of 0.24 eV in r²SCAN with spin–orbit coupling.", "Within 0.3 eV of their top, the valence bands have maxima at a point near k = (0.4, 0, −0.67) (2 valleys). Here k is in the reciprocal axes of the conventional cell. Valleys with a barrier of under 15 meV between them count as one.", "The undoped crystal's own electrons and holes change the coefficient by 10 μV/K or more up to 10¹⁸ per cm³ at 600 K and up to 10¹⁹ at 900 K, and the second set's often at heavier doping and lower temperature too. Those values hang on the gap, and on giving electrons and holes the same relaxation time.", "The highest power factor is sought among the dopings of 10¹⁷ to 10²¹ per cm³ that give the coefficient the carriers' own sign, and leave the Fermi level within 0.5 eV of the gap. At 300, 600 and 900 K it is still rising at one of those limits. At 300 and 600 K its coefficient is under 100 μV/K in size, so the carriers' own conduction of heat would leave a poor thermoelectric.", "The remaining notes are on the crystal's structure and ground state.", "Another structure of this formula, a measured one (COD 2107064) in space group Pnma, whose strongest bonds, judged by their lengths, form layers, lies 30 meV per atom below the crystal.", "In r²SCAN+rVV10, a gap as narrow as this crystal's is often half the real one, or less."]}, "run_times": {"this_property": ["r²SCAN single point, 2 runs (4 atoms): 4 s (96 k-points) and 8 s (420 k-points) on 4 vCPUs (AMD EPYC).", "r²SCAN single point with band energies, 4 runs (4 atoms, 270 k-points): from 5 s (bands at 20 k-points) to 10 s (bands at 390 k-points) on 4 vCPUs (AMD EPYC), summing to 29 s.", "r²SCAN+SOC single point with band energies, 3 runs (4 atoms, 210 k-points): from 9 s (bands at 129 k-points) to 11 s (bands at 207 k-points) on 16 vCPUs (AMD EPYC), summing to 31 s.", "r²SCAN+SOC single point with band energies, 3 runs (4 atoms, 210 k-points): from 11 s (bands at 7 k-points) to 13 s (bands at 28 k-points) on 4 vCPUs (AMD EPYC), summing to 35 s.", "Gaussian-process model of a hybrid's correction to the bands, 3 runs: 2 s each on 4 vCPUs (AMD EPYC), summing to 6 s.", "HSE06+SOC single point with band energies, 2 runs (4 atoms, 72 k-points, light settings): 24 s (bands at 20 k-points) and 26 s (bands at 28 k-points) on 16 vCPUs.", "BoltzTraP2, band interpolation and Boltzmann transport (4 atoms, 3 bands, 618 irreducible k-points): 11 s on 4 vCPUs (AMD EPYC).", "BoltzTraP2, band interpolation and search for valleys (4 atoms, 3 bands, 618 irreducible k-points): 9 s on 4 vCPUs (AMD EPYC).", "Together these used 28 vCPU-minutes."]}}